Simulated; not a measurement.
{"formula": "Ni8GaGe2", "space_group": "C2/m", "property": "plasma frequency and Fermi velocity", "method": {"name": "r²SCAN", "program": "The DFT code and BoltzTraP2 26.3.1", "known_error": "In our tests on 28 metals, its plasma frequencies missed the measured ones by 13% in the median and were mostly too high, most of all in the magnets Fe and FeSn, at 1.7 and 2.6 times the measured."}, "notes": ["BoltzTraP2 interpolated the bands from 3724 irreducible k-points. The sums over the Fermi surface are at 300 K, without spin–orbit coupling. The plasma frequency is Drude's, unscreened. All electrons are taken to have one mean free path λ, which isn't calculated. Correlations that make electrons heavier are left out."], "structure": {"cell": {"a": 12.812, "b": 3.624, "c": 5.667, "beta": 108.96}, "sites": [["Ni", "4i", 0.0911, 0, 0.4628], ["Ni", "4i", 0.1752, 0, 0.922], ["Ni", "4i", 0.3476, 0, 0.7806], ["Ni", "4i", 0.4638, 0, 0.2666], ["Ga", "2a", 0, 0, 0], ["Ge", "4i", 0.2903, 0, 0.3323]], "relaxed_in": "r²SCAN", "starting_structure": "a calculated one from the Alexandria database"}, "values": {"plasma_frequency_eV": 4.24, "rms_fermi_velocity_1e5_m_per_s": 3.29, "resistivity_times_mean_free_path_1e-16_ohm_m2": 9.83, "lowest_plasma_frequency_eV": 4.03, "highest_plasma_frequency_eV": 4.5, "resistivity_times_mean_free_path_along_best_axis_1e-16_ohm_m2": 8.76, "resistivity_times_mean_free_path_along_worst_axis_1e-16_ohm_m2": 10.7}, "ground_state": {"method": "r²SCAN", "program": "dft", "energy_above_hull_meV_per_atom": 72, "magnetic_order": "none"}, "notes_on_the_results": {"notes": ["The plasma frequency is 4.50 eV at 4° from the normal to the ab plane, 4.19 at 4° from a and 4.03 along b, with a root mean square of 4.24. On their own k-mesh, these sums have 0.72 states per eV and atom at the Fermi level.", "The resistivity times λ is 8.76 × 10⁻¹⁶ Ω m² at 6° from c, 10.3 along b and 10.7 at 6° from the normal to the bc plane, with a harmonic mean of 9.83.", "The remaining notes are on the crystal's structure and ground state.", "Another structure of this formula, one from Alexandria in space group Immm, lies 25 meV per atom below the crystal."]}, "run_times": {"this_property": ["r²SCAN single point with band energies, 11 runs (11 atoms, 384 k-points): from 13 s (bands at 180 k-points) to 57 s (bands at 931 k-points) on 16 vCPUs (Intel Xeon), summing to 6.8 min.", "BoltzTraP2, band interpolation and Boltzmann transport, 3 runs (11 atoms, 8 bands): from 5 s (180 irreducible k-points) to 13 s (1,318 irreducible k-points) on 4 vCPUs (AMD EPYC), summing to 24 s.", "BoltzTraP2, band interpolation and Boltzmann transport (11 atoms, 8 bands, 3,724 irreducible k-points): 41 s on 32 vCPUs (Intel Xeon).", "Together these used 2.2 vCPU-hours."]}}